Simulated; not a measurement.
{"formula": "Cu2HgSiTe2Se2", "space_group": "C2", "property": "point defect", "of": {"defect": "Mg on Cu's site"}, "method": {"name": "r²SCAN+rVV10 supercell at one k-point, searched from several starting structures in PBEsol, corrected for its size, and set against HSE06's band edges", "program": "VASP 6.6.1, with our DFT code for the band edges and the permittivity, and pydefect 0.10.1 for the correction"}, "notes": ["Charges from +1 to −1 were calculated, in a supercell of 48 atoms whose images lie 11.0 Å apart. There, at one mean-value k-point, away from Γ, VASP relaxed eleven defect structures with PBEsol, and then, with r²SCAN+rVV10, the best at each charge that the defect held. A relaxation stops, often at its first step in the second functional, once it is predicted to gain under 4 meV more in the first or 8 meV in the second, and that gain is counted. One that runs out of steps may have up to 50 meV left. The size correction (after Kumagai and Oba) uses a static permittivity of 12.4 to 15.8 by axis, from our DFT code's perturbation theory with r²SCAN. That functional gives this crystal a direct gap of only 0.25 eV, so the permittivity is a rough one, from a coarse k-mesh that avoids the points of high symmetry.", "The remaining notes are on the crystal's structure and ground state.", "r²SCAN+rVV10 puts Cu's and Ag's filled d levels too high, so such a compound's gap is typically 0.6 to 1.1 eV too narrow, and can close."], "caution": "Some of these results are doubtful; see the notes after them.", "values": {"host_band_gap_eV": 0.84, "stable_charges": [1, 0], "transition_levels": [{"charges": "+1/0", "above_valence_band_eV": 0.83, "below_conduction_band_eV": 0.01, "kind": "shallow donor"}], "formation_energy_with_fermi_level_at_valence_band_top_eV": {"+1": 0.48, "0": 1.31}, "formation_energy_with_fermi_level_in_mid_gap_eV": 0.9, "growth_for_these_energies": {"favours_the_defect": "most", "chemical_potentials_from_elements_at_0_K_eV": {"Mg": -2.44, "Cu": -0.03}, "in_equilibrium_with": ["the phases into which the crystal would decompose, in its place", "solid Cu₄Si from our own calculations", "solid SiSe₂ (structure by analogy)", "solid Cu₅Si₂Se₇ (structure by analogy)", "solid Mg₂SiSe₄ from the Materials Project"]}}, "structure": {"cell": {"a": 12.661, "b": 5.932, "c": 5.909, "beta": 116.7}, "sites": [["Cu", "4c", 0.2499, 0, 0.2774], ["Hg", "2a", 0, 0.507, 0], ["Si", "2b", 0, 0.0332, 0.5], ["Te", "4c", 0.1391, 0.7859, 0.8607], ["Se", "4c", 0.1297, 0.2366, 0.4011]], "relaxed_in": "r²SCAN+rVV10", "starting_structure": "a calculated one from the Open Quantum Materials Database"}, "ground_state": {"method": "r²SCAN+rVV10", "program": "our DFT code", "energy_above_hull_meV_per_atom": 31, "magnetic_order": "none"}, "notes_on_the_results": {"notes": ["Aligned by the mean electrostatic potential, HSE06's valence-band top lies 0.46 eV below r²SCAN+rVV10's, and its conduction-band bottom 0.15 eV above r²SCAN+rVV10's, whose gap is 0.23 eV with the supercell's settings. These values leave out spin–orbit coupling, which narrows the ground state's gap by 0.06 eV. Unless it is said below, a deep level stays put while those edges move, so its depth changes by that edge's shift.", "The level (+1/0) is shallow: no deeper state of its electron was found by a search that began in PBEsol, and a hydrogen-like model with a calculated band mass of 0.1 free-electron masses binds it by under 0.01 eV.", "At a charge of +1, it has 2 Se at 2.54 Å and 2 Te at 2.74 Å, where Cu had 2 Se at 2.41 Å and 2 Te at 2.56 Å.", "These energies put the crystal 31 meV per atom above its competing phases of other formulas, so it is taken as level with them, which narrows the chemical potentials' range or fixes them.", "At a charge of −1 the extra electrons spread widely from each of the search's usual starting structures that settled in PBEsol, whose conduction band lies too low. So four distorted starting structures were relaxed again at a k-point where that band lies 0.56 eV higher. The lowest structure that kept those electrons localised was relaxed in r²SCAN+rVV10 at the usual k-point, and kept them there too.", "With the Fermi level at the valence-band top, the formation energy is 3.04 eV at a charge of −1. By these runs that charge is never stable, and in a larger cell the defect may not keep it.", "With so narrow a gap in r²SCAN the bands are far from parabolic, so the band mass is rough, and so is a shallow level's depth. Only the nearest neighbours are listed, so longer bonds may be left out."], "on_the_method": {"known_error": "Twenty donors' levels were 0.15 eV from measured ones on average, but the seven deeper than 0.1 eV were 0.4 off and the worst 1.4; formation energies were 0.5 eV off for Schottky and Frenkel pairs, nearly all in halides, and a like calculation of neutral oxygen vacancies was 0.8 eV off."}}, "run_times": {"this_property": ["Our DFT code, r²SCAN single point, 2 runs (8 atoms): 9 s (48 k-points) and 23 s (200 k-points) on 4 vCPUs (AMD EPYC).", "Our DFT code, r²SCAN single point with band energies (8 atoms, 135 k-points, bands at 172 k-points): 20 s on 16 vCPUs (AMD EPYC).", "Our DFT code, r²SCAN single point with band energies (8 atoms, 135 k-points, bands at 5 k-points): 14 s on 4 vCPUs (AMD EPYC).", "Our DFT code, HSE06 single point with band energies, 2 runs (8 atoms, 75 k-points): 95 s (bands at 1 k-point) and 2.4 min (bands at 5 k-points) on 16 vCPUs (AMD EPYC).", "Our DFT code, HSE06 single point (8 atoms, 75 k-points): 59 s on 16 vCPUs (AMD EPYC).", "Our DFT code, r²SCAN single point with band energies (8 atoms, 5×5×5 k-mesh, bands at 4 k-points): 13 s on 4 vCPUs (AMD EPYC 9R45).", "Our DFT code, r²SCAN DFPT permittivity and Born charges with their ground state (8 atoms, 50 k-points): 7.2 min on 4 vCPUs (AMD EPYC 9R45).", "Our DFT code, r²SCAN DFPT Γ-point phonons with their ground state (8 atoms, 50 k-points): 57 min on 4 vCPUs (Intel Xeon 6975P-C).", "pydefect, finite-size charge corrections, 11 runs: 1 to 3 s each on 4 vCPUs (AMD EPYC), summing to 24 s.", "Its runs, timed or not, include those on the perfect crystal, and any on an element, but not those behind its hull of competing phases."]}}